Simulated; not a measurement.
{"formula": "NaLi2ICl6", "space_group": "P1", "property": "spin–orbit splittings at the band edges", "method": {"name": "r²SCAN with spin–orbit coupling", "program": "dft", "known_error": "In our tests on 11 semiconductors with no atom heavier than tellurium, r²SCAN's split-off energies were typically 5% under the measured ones (in Carrier and Wei, arXiv:cond-mat/0403409), while its gaps are usually too narrow, and its spin splittings have had only one test against measurement (Sakano et al., arXiv:1205.3005)."}, "notes": ["The bands, and so the gap, were made self-consistent with spin–orbit coupling, with no atom moved.", "Coordinates of k are in the reciprocal axes of the conventional cell.", "The remaining notes are on the crystal's structure and ground state.", "The gap of a halide in r²SCAN+rVV10 is typically 25 to 35% too narrow, by our tests."], "caution": "The crystal's structure or ground state is in some doubt; see the notes after the results.", "structure": {"cell": {"a": 6.765, "b": 6.861, "c": 6.572, "alpha": 89.15, "beta": 64.81, "gamma": 68.69}, "sites": [["Na", "1a", 0, 0, 0], ["Li", "1a", 0.4817, 0.3304, 0.8067], ["Li", "1a", 0.4662, 0.8201, 0.2004], ["I", "1a", 0.9993, 0.5199, 0.5056], ["Cl", "1a", 0.2103, 0.249, 0.7042], ["Cl", "1a", 0.1752, 0.7666, 0.5605], ["Cl", "1a", 0.3888, 0.6665, -0.0409], ["Cl", "1a", 0.5577, 0.0985, 0.0455], ["Cl", "1a", 0.831, 0.2667, 0.4356], ["Cl", "1a", 0.7692, 0.7882, 0.3462]], "relaxed_in": "r²SCAN+rVV10", "starting_structure": "a calculated one from the Alexandria database"}, "values": {"r²SCAN_gap_without_the_coupling_eV": 2.32, "r²SCAN_gap_with_the_coupling_eV": 2.26, "valence_top_at": "near k = (0, 0.04, 0.46)", "conduction_bottom_at": "near k = (0.42, 0.04, 0.17)", "valence_spin_splitting_meV": 5, "valence_spin_splitting_coefficient_α_eV_Å": 0.07, "conduction_spin_splitting_meV": 28}, "ground_state": {"method": "r²SCAN+rVV10", "program": "dft", "energy_above_hull_meV_per_atom": 76, "magnetic_order": "none"}, "notes_on_the_results": {"notes": ["Without the coupling, neither edge is a threefold level that lies clear of the other bands, so no split-off energy is given.", "Spins at the valence edge: the band's two branches lie 4.8 meV apart. The edge lies 0.056 Å⁻¹ from the zone-boundary point k = (0, 0, 0.5), where time reversal makes them meet, and under 1 meV higher than the band there. Near that point they part by 2αk, with a linear coefficient α of 0.07 eV Å roughly along [1 −1 0], under 0.05 roughly along [1 1 1], and next to nothing at right angles to both. The spins keep mostly to one axis, roughly along [0 2 −1]. Their component along it makes up 91% of their squared length, with each direction of k weighted by its splitting squared. Rashba's pattern makes up 25% of the spins' squared length, with the same weights.", "Spins at the conduction edge: the band's two branches lie 28 meV apart, with their spins roughly along [3 −1 −3]. The edge is a valley away from the k-points at which time reversal makes them meet, so it has no linear coefficient. Of such points the band comes nearest to the edge at the zone-boundary point k = (0, 0.5, 0), 13 meV higher, near which its branches part by 2αk, with α of 0.06 eV Å along [1 −2 2], under 0.05 roughly along [3 −2 −3], and next to nothing at right angles to both.", "The remaining notes are on the crystal's structure and ground state.", "The crystal's relaxation moved far from the starting structure."]}, "run_times": {"this_property": ["r²SCAN single point (10 atoms, 48 k-points): 29 s on 4 vCPUs (Intel Xeon).", "r²SCAN single point (10 atoms, 180 k-points): 14 s on 16 vCPUs (Intel Xeon).", "r²SCAN single point with band energies (10 atoms, 48 k-points, bands at 143 k-points): 12 s on 16 vCPUs (Intel Xeon).", "r²SCAN single point with band energies (10 atoms, 48 k-points, bands at 30 k-points): 17 s on 4 vCPUs (Intel Xeon).", "r²SCAN+SOC single point with band energies (10 atoms, 48 k-points, with a search for the band edges over many further k-points): 88 s on 16 vCPUs (Intel Xeon).", "Together these used 33 vCPU-minutes."]}}